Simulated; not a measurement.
{"formula": "UOS", "space_group": "P2_13", "property": "band gap", "method": {"name": "HSE06, without phonons or spin–orbit coupling", "program": "dft", "known_error": "We have no test on such magnets, and in our tests on four magnetic dioxides of actinides HSE06 missed the measured gap by 0.3 eV on average."}, "notes": ["HSE06 with spin–orbit coupling isn't set up here for magnets.", "Spin–orbit coupling, which is left out, splits a partly filled f shell, and may change this gap markedly.", "The remaining notes are on the crystal's structure and ground state.", "A partly filled 5f shell has several states in r²SCAN, and a calculation can end in one that is up to 0.1 eV per atom above the lowest, with another gap and another ranking of the magnetic orders.", "The ground state's moments on uranium are the spins alone, without the orbital moments that spin–orbit coupling brings. The real moments on uranium, and their order, may be quite different, or they may vanish.", "r²SCAN puts the filled 5f levels of uranium too high and the empty ones too low, so the real gap may be much wider than r²SCAN's.", "The ground state's two gaps alone don't show whether spin–orbit coupling has inverted the bands.", "r²SCAN can choose the wrong magnetic order, or give one to a crystal that really has none."], "caution": "The crystal's structure or ground state is in some doubt; see the notes after the results.", "values": {"band_gap_eV": 2.35, "gap_type": "direct", "valence_top_at": "Γ", "conduction_bottom_at": "Γ", "least_direct_gap_eV": 2.35, "band_gap_with_spin_orbit_eV": null}, "structure": {"cell": {"a": 6.074}, "sites": [["U", "4a", 0.3143, 0.3143, 0.3143], ["O", "4a", 0.9051, 0.9051, 0.9051], ["S", "4a", 0.5822, 0.5822, 0.5822]], "relaxed_in": "r²SCAN", "starting_structure": "a calculated one from the Alexandria database"}, "ground_state": {"method": "r²SCAN", "program": "dft", "energy_above_hull_meV_per_atom": 7, "band_gap_eV": 0.45, "band_gap_with_spin_orbit_eV": 0.28, "magnetic_order": "ferromagnetic"}, "notes_on_the_results": {"notes": ["Both edges belong to the majority spin.", "The remaining notes are on the crystal's structure and ground state.", "The crystal lies 7 meV per atom above another structure of this formula, a measured one (COD 1563682) in space group P4/nmm.", "A distortion to a lower symmetry strains the crystal by up to 0.2% and shifts atoms by up to 0.03 Å, which is averaged out in the structure that is given."]}, "run_times": {"this_property": ["HSE06 single point with band energies, 2 runs (12 atoms, 36 k-points, bands at 12 k-points, spin-polarised): 12 to 19 min each on 16 vCPUs (Intel Xeon).", "PBEsol+U single point, 2 runs (12 atoms, 16 k-points, spin-polarised): 30 s to 4.8 min each on 4 vCPUs (Intel Xeon).", "PBEsol+U search for the lowest filling of the orbitals (12 atoms, 16 k-points, spin-polarised, light settings): 8.8 min on 4 vCPUs (Intel Xeon).", "Together these used 9.3 vCPU-hours."]}}